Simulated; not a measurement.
{"material": "amorphous Ta₅₈Ti₄₂ oxide", "family": "amorphous high-κ oxides", "design": {"base": "Ta", "second": "Ti", "second_percent": 42, "third": null, "third_percent": 0, "fourth": null, "fourth_percent": 0, "nitrogen": 0}, "nominal_atomic_percent": {"O": 69.6, "Ta": 17.63, "Ti": 12.77}, "method": "The learned potential PET-MAD-S 1.6 cooled 6 melts of about 102 atoms (starting temperature 4100 to 4300 K) at 90 to 94 K/ps, with its pressure corrected to DFT's, to 45% of their starting temperature, and then to 300 K in a few ps. r²SCAN+rVV10 then relaxed each glass's atoms and volume at 0 K. Springs kept the hot anions from pairing. So fast a quench leaves more disorder than a real glass has, and the composition may really crystallise or unmix. VASP then calculated the cells in r²SCAN+rVV10 at one k-point, without spin. A cell counts as relaxed if no force is over 0.15 eV/Å. A learned potential proposes how the ions follow a strain or a field, and directions in which it slides are pinned. That can leave one cell's modulus a fifth too high. The moduli are Voigt's averages, an upper bound. Neighbours are counted within 1.32 times the cation's usual distance to its three nearest anions, and their means are over the cations. The mean bond length averages each kind of bond's median. The formation energy is from the elements' crystals and molecules, whose runs had their own cutoff and k-meshes, with no correction. The electrons' responses are plain r²SCAN's. The spectrum is of independent electrons on a finer mesh, with the empty bands raised by HSE06's shift. Tauc's line is fitted where α is 30,000 to 200,000 per cm, and no gap is given where it ends well below the cells' lowest transitions. The index is at 633 nm, from ε∞ in a finite field, with that spectrum's dispersion.", "check_against_measurements": {"summary": "Against measurements on dense films and bulk glasses of oxides and oxynitrides, this method's mean error, and its root-mean-square error in a change, were: density 1% low and 5% (45 cases); Young's modulus 18% low and 21% (29 cases); index 1% high and 3% (34 cases); dielectric constant κ 3% low and 37% (76 cases); Tauc gap 13% low and 23% (31 cases, and 1 with no value). Over amorphous materials of all sorts, they were 1% high and 2% for 50 bond lengths, and 1% high and 13% for 53 coordination numbers. No formation energy or thermal conductivity was compared.", "properties": {"density": {"bar": "met", "least_change_taken_as_resolved": "12%"}, "Young's modulus": {"bar": "missed, with an error in a change of 21% (23% among films), against a bar of 11% and 64% for predicting no change", "least_change_taken_as_resolved": "26%"}, "refractive index": {"bar": "missed, with an error in a change of 4.1% among films, against a bar of 3.5% and 19% for predicting no change", "least_change_taken_as_resolved": "7%"}, "dielectric constant κ": {"bar": "missed, with an error in a change of 37% (45% among films), against a bar of 15% and 90% for predicting no change", "least_change_taken_as_resolved": "57%"}, "Tauc gap": {"bar": "missed, with an error in a change of 23%, against a bar of 9% and 39% for predicting no change", "least_change_taken_as_resolved": "26%"}, "mean bond length": {"bar": "missed, with an error in a change of 2.7% among films, against a bar of 2% and 22% for predicting no change", "least_change_taken_as_resolved": "4%"}, "mean coordination number": {"bar": "missed, with an error in a change of 13% (15% among films), against a bar of 10% and 69% for predicting no change", "least_change_taken_as_resolved": "17%"}}}, "density_g_per_cm3": {"mean": 6.353, "standard_error": 0.086, "cells": 6}, "youngs_modulus_gpa": {"mean": 96.728, "standard_error": 8.659, "cells": 6}, "refractive_index": {"mean": 2.222, "standard_error": 0.025, "cells": 4}, "static_dielectric_constant": {"mean": 23.831, "standard_error": 0.428, "cells": 4}, "tauc_gap_ev": {"mean": 4.276, "standard_error": 0.042, "cells": 4}, "mean_coordination": {"mean": 5.618, "standard_error": 0.066, "cells": 6}, "mean_bond_length_angstrom": {"mean": 1.942, "standard_error": 0.007, "cells": 6}, "formation_energy_ev_per_atom": {"mean": -3.117, "standard_error": 0.004, "cells": 6}, "reuss_lower_bound_on_youngs_modulus_gpa": 79.571, "neighbours": {"O": {"Ta": {"number": 1.469, "median_distance_angstrom": 1.964}, "Ti": {"number": 0.984, "median_distance_angstrom": 1.91}}, "Ta": {"O": {"number": 5.796, "median_distance_angstrom": 1.964}}, "Ti": {"O": {"number": 5.372, "median_distance_angstrom": 1.91}}}, "spectrum": {"note": "Near and below the gap it includes the defect states that so fast a quench leaves.", "photon_energy_ev": [3.3, 3.8, 4.3, 4.8, 5.3, 5.8, 6.3, 6.8, 7.3], "epsilon_2": [0.0, 0.0, 0.047, 0.962, 3.363, 5.306, 5.827, 5.945, 5.658]}, "notes_on_the_results": {"remarks": ["HSE06's highest filled and lowest empty levels at Γ, which may be a defect's, lie 4.40, 4.21, 4.23, 4.31 eV apart in the cells. It puts the six levels on each side of the gap 1.16 eV further apart, on average, than r²SCAN does.", "Tauc's line is fitted to the cells' mean r²SCAN spectrum of independent electrons, raised by that much, where α is 30,000 to 200,000 cm⁻¹. α first reaches 10,000 cm⁻¹ at 4.45 eV and 100,000 cm⁻¹ at 4.90 eV.", "The cells' own indices are 2.189, 2.229, 2.288, 2.179, and those cells' mean density is 6.352 g/cm³."]}, "run_times": ["melt and quench on the learned potential PET-MAD-S 1.6 (with VASP's single points, to correct its pressure), 6 runs (102 atoms): 4,856 to 12,454 s each on 4 vCPUs (AMD EPYC, Intel Xeon).", "r²SCAN+rVV10 relaxation in VASP, 6 runs (102 atoms): 874 to 2,028 s each on 16 vCPUs (AMD EPYC, Intel Xeon).", "r²SCAN response to a field in VASP, 4 runs (102 atoms): 1,545 to 2,918 s each on 16 vCPUs (AMD EPYC, Intel Xeon).", "r²SCAN+rVV10 force constants in VASP, 4 runs (102 atoms): 640 to 1,084 s each on 16 vCPUs (AMD EPYC).", "r²SCAN+rVV10 elastic constants in VASP, 6 runs (102 atoms): 1,020 to 2,391 s each on 16 vCPUs (AMD EPYC, Intel Xeon).", "HSE06 levels in VASP, 4 runs (102 atoms): 311 to 452 s each on 16 vCPUs (AMD EPYC).", "r²SCAN optical spectrum in VASP, 4 runs (102 atoms): 550 to 1,140 s each on 16 vCPUs (AMD EPYC, Intel Xeon)."]}